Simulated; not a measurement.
{"step": "Ru(Me-amd)(CO)2* → Ru(CO)2* + Me-amd*", "abbreviations": {"Me-amd": "N,N'-dimethylacetamidinate, C4H9N2"}, "face": "Ru(0001)", "about": "Part of a network of reactions for the thermal atomic layer deposition of Ru on itself. The slab was cut from the crystal at rev-vdW-DF2's lattice (a = 2.711, c = 4.276 Å), and is 6.4 Å thick, with its lowest 50% of atoms held. In rev-vdW-DF2's tests of this slab with Cl, CO and an adatom, a finer k-mesh than the energies' moved an energy of adsorption by up to 0.01 eV (0.5%), a wider cell (where the site was the same) by 0.01 eV (0.6%), and more held layers by 0.07 eV (3.3%), where the percentages are of those energies' mean size.", "method": "Plane-wave PAW DFT in our DFT code. rev-vdW-DF2 made the structures and vibrations, from starts that learned potentials proposed, and r²SCAN+rVV10, optB88-vdW and RPBE are single points on those structures. optB88-vdW is close kin to rev-vdW-DF2, so their agreement shows little, and RPBE has no dispersion, so it binds large fragments too weakly. A star marks what is adsorbed. Each fragment is alone in its cell on a clean face, where a film that grows is crowded and rough. Energies are electronic, with no zero-point energy unless they say so. The slab is Ru100, with its lowest 50 atoms held, in a cell of 1.59 nm² by 25 Å, with a dipole correction. Its k-mesh is 2×2 shifted for structures and 3×3 shifted for energies, which are extrapolated from a Gaussian smearing of 0.2 eV. Each energy had a search for lower electronic states. rev-vdW-DF2's also tested for a magnet, and the other methods have spin only where it found one. Wavenumbers are with the slab held still, so by the reduced mass the stretch of a bond to one of its atoms is too low, by up to about half where that atom is much the lighter. Reactants and products are each at their lowest found, and apart, from runs that aren't among those timed here. Atoms count as bonded within 1.22 times the sum of their covalent radii plus 0.1 Å, and hollows of different stacking aren't told apart.", "search": "The learned potential PET-MAD began 32 scans, and refined the lowest, which it also tried at 24 other places. Another learned potential climbed from 32 copies of the lowest tops. DFT tried 2 of the lowest paths, and a lower one may exist. Moves between sites and conformers are taken to be faster than the step. One calculator jumped between all these structures, which is the likely cause of any warning on its trajectory's energy.", "known_errors": ["Against 15 barriers of small molecules on Ru, Rh, Ir and NiAl, derived from measurements (three are those of functionals that match molecular beams, one of them RPBE), the mean absolute error was 0.41 eV (46% of the mean size) in rev-vdW-DF2, 0.50 (55%) in r²SCAN+rVV10, 0.35 (39%) in optB88-vdW and 0.16 (18%) in RPBE. On average rev-vdW-DF2 put the 7 from the gas 0.56 eV (77%) too low, the 5 splittings on the surface 0.29 eV (31%) too low and the 3 recombinations 0.28 eV (22%) too high. In rev-vdW-DF2, 29 differences between them of over 0.2 eV (0.87 on average) were 58% off, and 86% had the right sign. So rev-vdW-DF2 missed our pass mark (0.2 eV and 25%, with differences under 50% off and 85% right in sign). RPBE met it. Trends between faces are barely tested. No measured case had a halogen, a precursor or a large ligand, or was on Mo or a silicide.", "In all 26 whole reactions that were checked against tabulated enthalpies (of metal halides, carbonyls and RuO₄), all four methods put the way from the gaseous precursor to the film too far uphill, by a mean 1.6 to 1.9 eV a molecule (47% to 57% of the mean size). Their spread doesn't show this error, and how it's shared among the steps is unknown.", "A random 162 steps were searched again on PET-MAD alone, about three times as hard and from another seed. In rev-vdW-DF2 its top was over 0.1 eV lower (about 14% of a typical barrier) in 24, and that much higher in 11. Only 10 of the lower ones were converged saddles that lead to the products, and those were at most 0.5 eV lower.", "As a test of the program alone, VASP made r²SCAN+rVV10 single points on the same structures for 1099 steps of smaller fragments without spin. Its barriers differed from our DFT code's by a mean 0.004 eV (0.6% of their mean size), and by at most 0.03."], "outcome": "The top is a saddle that was converged on DFT's forces, with a negative curvature along its mode. DFT relaxations from its two sides gave the structures before and after it. Those could stop at 0.05 eV/Å, so either may be a shelf and no true minimum. It's the highest point of a path of several stages, not all of which DFT followed.", "reaction_energy_eV": {"rev-vdW-DF2": 0.1, "r²SCAN+rVV10": -0.02, "optB88-vdW": 0.16, "RPBE": -0.07, "range": "0.23 eV, of values near zero (0.18 eV without RPBE)", "signs": "differ, but only by RPBE's"}, "in_rev-vdW-DF2": {"apart": {"Ru(Me-amd)(CO)2*": "Ru to 3 Ru; N to 1 Ru (×2); C to 1 Ru; C to 3 Ru", "Ru(CO)2*": "Ru to 3 Ru; C to 2 Ru; O to 1 Ru; C to 3 Ru", "Me-amd*": "N to 2 Ru; N to 1 Ru"}, "along_the_path": {"before": {"eV_against_the_top_on_the_structures_mesh": -0.93, "parting_Ru1–N6_Å": 2.14, "bonded": "Ru to 3 Ru; N to 1 Ru; C to 1 Ru (×2); N to 2 Ru"}, "top": {"eV_against_the_top_on_the_structures_mesh": 0.0, "parting_Ru1–N6_Å": 2.81, "bonded": "Ru to 3 Ru; N to 2 Ru (×2); C to 1 Ru (×2)"}, "after": {"eV_against_the_top_on_the_structures_mesh": -0.74, "parting_Ru1–N6_Å": 4.82, "bonded": "Ru to 3 Ru; N to 2 Ru (×2); C to 1 Ru (×2)"}}, "at_the_top": {"bonds_to_the_slab_Å": {"Ru1–Ru(s)": [2.63, 2.65, 2.67], "N6–Ru(s)": [2.18, 2.29], "C7–Ru(s)": [2.14], "N12–Ru(s)": [2.08, 2.19], "C19–Ru(s)": [2.03]}, "own_bonds_Å": {"C2–N6": 1.49, "N6–C7": 1.42, "C7–C8": 1.51, "C7–N12": 1.43, "N12–C13": 1.48, "Ru1–C17": 1.84, "C17–O18": 1.17, "Ru1–C19": 1.99, "C19–O20": 1.19}, "bader_charge_e": -0.88, "bader_charges_e": {"Ru1": 0.39, "C2": 0.27, "N6": -0.99, "C7": 0.57, "C8": 0.02, "N12": -0.99, "C13": 0.3, "C17": 0.85, "O18": -1.11, "C19": 0.7, "O20": -1.11}, "work_function_eV": {"clean": 5.29, "with_it": 4.73}, "d_band_centre_of_the_bonded_atoms_when_clean_eV": -1.46, "largest_move_of_a_slab_atom_Å": 0.14, "wavenumbers_cm-1": "75i 38 56 67 90 95 118 135 150 165 173 194 208 232 263 268 284 297 332 344 362 385 397 438 447 487 513 542 578 727 886 991 998 1029 1061 1073 1075 1111 1183 1214 1347 1377 1386 1395 1406 1414 1420 1429 1449 1719 1910 2881 2885 2919 2952 2954 2975 2991 3007 3044", "structure_Å": "Ru1 0.00 0.00 2.20; C2 -2.57 1.91 2.79; H3 -2.31 1.54 3.80; H4 -3.49 2.50 2.85; H5 -1.76 2.56 2.44; N6 -2.69 0.75 1.87; C7 -3.84 -0.07 2.05; C8 -4.81 0.27 3.16; H9 -4.36 0.09 4.16; H10 -5.70 -0.37 3.06; H11 -5.15 1.31 3.12; N12 -3.77 -1.45 1.69; C13 -3.71 -2.41 2.81; H14 -3.62 -3.43 2.41; H15 -2.82 -2.21 3.44; H16 -4.62 -2.36 3.43; C17 1.65 0.15 3.01; O18 2.70 0.19 3.50; C19 -0.08 -1.99 2.12; O20 -0.24 -2.82 2.95; Ru(s) 0.12 -1.64 0.13; Ru(s) -1.30 0.77 0.04; Ru(s) 1.39 0.72 0.04; Ru(s) -3.98 0.84 0.11; Ru(s) -5.24 -1.62 0.08; Ru(s) -2.63 -1.65 -0.04"}}, "notes": ["Whatever has over nine atoms other than H is in a wider cell than the rest. Each energy is taken against its own cell's clean slab."], "notes_on_the_results": {"doubts": ["Ru(Me-amd)(CO)2* has a ligand that touches its Ru only by another atom than the usual C, which is 2.67 Å away.", "Ru(CO)2* has a ligand that touches its Ru only by another atom than the usual C, which is 2.55 Å away."]}, "run_times": ["a search for a fragment's poses with the learned potential PET-MAD (120 atoms): 604 s on 16 vCPUs (AMD EPYC).", "a search for a step's saddles with the learned potential PET-MAD, 2 runs (120 atoms): 2,812 to 4,221 s each on 16 vCPUs (AMD EPYC).", "rev-vdW-DF2 search for a saddle and its ends in our DFT code, with the learned potential PET-MAD choosing the steps, 2 runs (120 atoms): 388 to 9,426 s each on 16 vCPUs (AMD EPYC).", "rev-vdW-DF2 relaxation of a slab in our DFT code (100 atoms): 82 s on 16 vCPUs (AMD EPYC).", "rev-vdW-DF2 single point on a slab in our DFT code, with a search for lower electronic states, 3 runs (100 to 120 atoms): 47 to 1,295 s each on 16 vCPUs (AMD EPYC).", "r²SCAN+rVV10 single point on a slab in our DFT code, with a search for lower electronic states, 2 runs (100 to 120 atoms): 266 to 469 s each on 16 vCPUs (AMD EPYC).", "optB88-vdW single point on a slab in our DFT code, with a search for lower electronic states, 2 runs (100 to 120 atoms): 78 to 178 s each on 16 vCPUs (AMD EPYC).", "RPBE single point on a slab in our DFT code, with a search for lower electronic states, 2 runs (100 to 120 atoms): 54 to 125 s each on 16 vCPUs (AMD EPYC).", "searches for saddles and their ends with a learned potential, and not DFT (120 atoms): 34 s on one shared H100.", "rev-vdW-DF2 force constants of an adsorbate by finite differences in our DFT code, 4 runs (120 atoms): 1,252 to 1,535 s each on 16 vCPUs (AMD EPYC)."]}